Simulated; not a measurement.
{"material": "amorphous In₅₀Al₂₇Sn₂₃ oxide", "nominal_atomic_percent": {"Al": 10.33, "In": 19.12, "O": 61.76, "Sn": 8.8}, "how_its_cells_were_made": "The learned potential PET-MAD-S 1.6 cooled 6 melts of about 102 atoms (starting temperature 3600 to 4100 K) at 79 to 91 K/ps, with its pressure corrected to DFT's, to 45% of their starting temperature, and then to 300 K in a few ps. VASP, in r²SCAN+rVV10 without spin, then relaxed each glass's atoms and volume at 0 K. Springs kept the hot anions from pairing. So fast a quench leaves more disorder than a real glass has, and the composition may really crystallise or unmix.", "cell": "Number 4 of 6. One cell's values scatter about the glass's.", "atoms_in_the_cell": {"Al": 10, "In": 20, "O": 63, "Sn": 9}, "structure": {"method": "A learned potential's quench, last relaxed in r²SCAN+rVV10 by our DFT code.", "cubic_cell_side_angstrom": 10.88, "positions_angstrom": {"Al": [[4.13, 1.03, 5.71], [7.73, 3.45, 1.65], [5.23, 6.77, 6.77], [3.27, 0.2, 9.6], [4.71, 6.32, 1.27], [1.45, 1.06, 1.1], [1.71, 2.94, 4.86], [0.23, 6.05, 9.0], [7.56, 3.24, 4.54], [4.27, 9.47, 4.76]], "In": [[10.22, 4.74, 4.43], [9.32, 9.21, 2.94], [0.47, 0.39, 7.78], [4.68, 3.7, 3.61], [8.84, 2.77, 7.69], [1.9, 4.28, 1.91], [10.12, 3.81, 10.44], [2.3, 3.11, 9.37], [5.6, 8.28, 9.81], [5.03, 1.96, 0.82], [3.33, 6.09, 9.67], [6.86, 4.6, 9.77], [0.8, 8.96, 10.45], [6.65, 0.36, 3.15], [8.29, 5.87, 6.96], [3.86, 9.64, 1.78], [9.36, 6.38, 1.38], [2.86, 8.73, 7.37], [9.96, 1.6, 3.09], [5.15, 3.78, 7.13]], "O": [[5.46, 0.08, 1.53], [1.65, 7.16, 6.5], [6.32, 5.53, 7.77], [8.61, 0.06, 1.89], [6.51, 2.62, 2.78], [4.84, 10.17, 9.12], [1.56, 7.17, 9.33], [0.27, 5.76, 2.58], [1.09, 4.43, 5.76], [1.28, 2.81, 0.47], [2.91, 0.32, 0.49], [6.76, 2.91, 0.19], [8.77, 4.58, 8.77], [3.76, 3.16, 1.82], [7.6, 0.07, 9.81], [5.49, 5.82, 2.78], [4.41, 8.18, 5.96], [5.18, 8.74, 3.39], [3.02, 5.79, 0.9], [10.42, 8.24, 1.36], [10.08, 10.76, 4.36], [8.98, 8.99, 6.56], [0.23, 8.5, 4.09], [0.8, 9.64, 6.47], [6.7, 6.84, 5.65], [2.69, 4.41, 3.83], [7.62, 9.61, 4.19], [0.4, 3.16, 3.54], [0.74, 4.35, 8.86], [9.85, 1.99, 9.44], [4.16, 5.46, 6.17], [6.82, 2.73, 8.28], [9.53, 6.5, 5.25], [10.16, 9.86, 9.16], [0.17, 0.11, 0.37], [2.21, 9.72, 9.07], [4.82, 8.05, 0.8], [9.45, 0.89, 7.06], [8.09, 7.47, 2.62], [2.73, 7.06, 3.72], [8.67, 3.9, 5.9], [2.84, 9.8, 3.65], [6.01, 3.65, 5.2], [1.09, 0.79, 2.79], [3.4, 2.32, 4.83], [4.41, 1.68, 9.75], [4.74, 1.71, 7.16], [8.07, 1.52, 4.51], [8.15, 4.9, 0.68], [9.28, 2.47, 1.2], [2.04, 1.26, 8.71], [3.18, 10.45, 6.04], [8.52, 4.05, 3.26], [3.81, 4.3, 8.75], [10.56, 5.82, 10.68], [4.36, 7.39, 8.34], [2.12, 8.59, 1.16], [5.42, 5.89, 10.56], [1.07, 1.46, 5.71], [5.26, 0.15, 4.71], [7.47, 7.94, 9.11], [7.04, 10.61, 7.23], [10.04, 6.87, 7.85]], "Sn": [[8.35, 9.52, 8.43], [10.67, 7.89, 6.15], [6.49, 7.35, 3.76], [5.97, 0.92, 8.58], [9.19, 0.72, 0.01], [1.3, 10.62, 4.64], [8.44, 10.74, 5.65], [1.24, 7.58, 2.58], [2.47, 5.84, 5.25]]}}, "density": {"method": "The volume that VASP's r²SCAN+rVV10 gave after the learned potential's quench.", "known_error": "It was 4% from the measured density (root mean square) in 45 oxide glasses and dense films.", "g_per_cm3": 5.99}, "thermal_conductivity": {"method": "Calculated by the harmonic theory of Allen and Feldman, in r²SCAN+rVV10 without spin, by our plane-wave PAW DFT code. That relaxed the cell's atoms again at its volume, to 0.003 eV/Å, and found its force constants by perturbation theory, at 500 eV and Γ. They were interpolated to 4×4×4 wavevectors, with the long-ranged forces of the Born charges. A mode's diffusivity sums its couplings to the others by the heat flux, and we gave that sum's delta function a Gaussian's standard deviation of 1.1 meV, which is four spacings of the lower half of the modes. The modes have Bose–Einstein statistics, and the structure is frozen at every temperature. Anharmonicity, the long free paths of sound waves, any electrons' heat and a film's interfaces are left out.", "known_error": "It usually reads low, and it failed its check on films. For about 55 bulk oxide glasses at room temperature, it gave a median 0.8 of the measured value, and 0.65 to 1.1 for eight in ten. About a quarter of those were measured as diffusivities, which we multiplied by our own heat capacities. For 19 oxide and nitride films the median was 0.8 too, but that range was 0.5 to 1.6, and it predicted the changes between one laboratory's films no better than assuming none. In–Zn and In–Ga–Zn oxides read 0.45 to 0.75, and no oxide of Hf or Zr could be checked. Other temperatures are nearly unchecked, and the cold values can be much lower still, as Si₃N₄'s was at 100 K.", "at_300_k_w_per_m_k": 0.76, "along_x_y_and_z_at_300_k_w_per_m_k": [0.749, 0.782, 0.75], "by_temperature_w_per_m_k": {"100 K": 0.414, "150 K": 0.548, "200 K": 0.643, "250 K": 0.712, "300 K": 0.76, "400 K": 0.821, "500 K": 0.854, "600 K": 0.874}}, "dielectric_response": {"method": "Perturbation theory in r²SCAN+rVV10 by our DFT code, on a shifted 2×2×2 mesh, with the ions' part from the harmonic modes at Γ. One soft mode can dominate that part in a cell.", "known_error": "These weren't themselves checked against measurements. In 356 oxide cells both constants were a median 2% above those of a method in VASP, whose static constant erred by about 25% against measured oxides. That one was 1.6 to 1.8 times too high for five of nine films with much La or Zr, and only 0.4 to 0.6 of the four highest measured constants, those of Nb₂O₅, SrTa₂O₆, LaLuO₃ and a bismuth borate.", "electronic_dielectric_constant": 3.95, "static_dielectric_constant": 15.0, "mean_born_charges_e": {"Al": 2.8, "In": 3.29, "O": -2.05, "Sn": 3.93}}, "run_times": ["r²SCAN+rVV10 relaxation, perturbation theory with a field and Allen–Feldman sums in our DFT code (102 atoms): 553 s on 16 vCPUs (AMD EPYC)."]}